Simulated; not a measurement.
{"formula": "SrRu2GeP", "space_group": "I4mm", "property": "optical response and colour of a metal", "method": {"name": "r²SCAN", "program": "dft", "known_error": "In our tests on 21 metals, its reflectance near 633 nm missed the measured one by 4 percentage points in the median, but by 19 to 28 in copper, TiN and AuAl₂, and in an earlier test by 38 in VN."}, "notes": ["The spectrum is that of independent particles, without local fields or spin–orbit coupling. The free electrons' damping isn't calculated, but taken as 0.1 eV. The transitions between bands are smeared by 0.1 eV, and their lifetimes, which would smooth peaks and dips, are left out.", "A reflectance is a flat surface's at normal incidence, and the colour is that of its mirror reflection in daylight. They and ε are means over polarisations. The film is free-standing and has that mean ε, and the sunlight is AM1.5G. The sphere is far smaller than the wavelength, and a value for a range is a mean over photon energy. The dip is the lowest clear local minimum from 390 to 750 nm, and its place is only rough.", "The lowest plasmon is taken as the first energy at which ε₁ rises through zero with an ε₂ under 2, or under 5 if that zero is sharp. The strongest peak of energy loss can lie far higher. Over 8 eV ε₁ often grazes zero, so the plasmon can be many eV wide, and another zero could have counted. Its energy hasn't been tested against measurement."], "structure": {"cell": {"a": 4.168, "c": 10.617}, "sites": [["Sr", "2a", 0, 0, 0], ["Ru", "4b", 0, 0.5, 0.2417], ["Ge", "2a", 0, 0, 0.36], ["P", "2a", 0, 0, 0.6475]], "relaxed_in": "r²SCAN", "starting_structure": "a calculated one from the Open Quantum Materials Database"}, "values": {"unscreened_plasma_energy_of_free_electrons_eV": 3.94, "least_unscreened_plasma_energy_over_polarisations_eV": 3.62, "polarisation_of_plasmon_and_onset": "along c", "lowest_plasmon_eV": 15.6, "interband_onset_eV": null, "reflectance_percent": {"450 nm": 43, "550 nm": 39, "633 nm": 39, "650 nm": 39}, "permittivity_at_633_nm": {"ε1": 5.3, "ε2": 12}, "dip_in_reflectance": {"wavelength_nm": 650, "reflectance_percent": 39}, "interband_ε2": {"0.5 eV": 17, "0.75 eV": 11, "1 eV": 11, "1.25 eV": 11, "1.5 eV": 16, "2 eV": 12, "3 eV": 10, "5 eV": 7.3}, "colour_CIELAB": {"L*": 69, "a*": 0, "b*": -3, "C*": 3}, "sunlight_absorbed_by_an_opaque_piece_percent": 54, "daylight_through_a_10_nm_film_percent": 35, "width_of_hyperbolic_range_eV": 0.0, "absorption_of_a_small_sphere_in_water_um2_per_um3": {"400 to 700 nm": 16, "700 to 1350 nm": 8.6}, "mean_interband_ε2_from_800_to_2500_nm": 12}, "ground_state": {"method": "r²SCAN", "program": "dft", "energy_above_hull_meV_per_atom": 0, "magnetic_order": "none"}, "notes_on_the_results": {"notes": ["The free electrons' plasma energy is 3.94 eV (3.6 across c and 4.5 along c). The plasmon is given for light polarised along c, where the crystal conducts best. That polarisation's ε₁ first rises through zero at 1.16 eV, but with an ε₂ of 9.4 that is too damped to count as a plasmon. The lowest zero that is sharp, or has little loss, is the plasmon at 15.60 eV.", "Up to 8 eV, the mean ε₂ of the transitions between bands has a local peak of 16 at 1.6 eV. For light polarised along c, the ε₂ of the transitions between bands is already over 1 at 0.3 eV, the lowest energy that is looked at, so no onset is given. A clear window, in which it stays under 1 just above the plasmon, is looked for only where the plasmon lies under 5 eV.", "At 633 nm, by axis, ε is 6.1 + 16i across c and 3.8 + 5.9i along c. Depending on the polarisation, it reflects 45% across c and 26% along c, a contrast of 18 points by the unrounded values.", "Between 0.5 and 5 eV, a small sphere of it in water absorbs with its most prominent peak at 1.05 eV, where its cross-section for each volume is 8.7 μm² per μm³ and ε is −3.2 + 8.4i for the polarisation that absorbs most. By 5 eV that cross-section has risen further, to 55. The sphere's plasmon needs ε₁ near −3.5 and a small ε₂.", "From 3.97 eV to 5.79 eV, ε₁ is negative for one polarisation and positive for another, and that is the widest of several such stretches. But to count as hyperbolic it has to be larger in size than ε₂ in both, and no such range is 0.05 eV wide. Within that stretch it comes nearest at 4.60 eV, where ε is −1.4 + 8.2i across c and 4.2 + 7.2i along c."]}, "run_times": {"this_property": ["r²SCAN single point with independent-particle optics (5 atoms, 800 k-points, 43 empty bands, k·p interpolation between the k-points): 4.6 min on 4 vCPUs (AMD EPYC)."]}}